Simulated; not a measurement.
{"formula": "MoCr4Pt", "space_group": "F-43m", "property": "Bader charges", "method": {"name": "r²SCAN, with Bader's analysis of the density", "program": "our DFT code", "known_error": "In our tests on over 100 crystals, our DFT code's and VASP's mean charges of an element differed by 0.01 e in the median, and by about 0.3 e at most, in perchlorates, where our DFT code's match a calculation with all the electrons."}, "notes": ["A Bader charge is not an oxidation state: in a salt it's usually smaller, and in an alloy it also counts how the atoms share the space.", "Our own script averages the atoms' charges, and gives any maximum of the density on a bond between two like atoms of a non-metal or metalloid to those atoms.", "Electrons between the atoms, as in an electride, count as an atom's unless the density has a maximum there.", "The values leave out spin–orbit coupling."], "caution": "The crystal's structure or ground state is in some doubt; see the notes after the results.", "structure": {"cell": {"a": 6.737}, "sites": [["Mo", "4a", 0, 0, 0], ["Cr", "16e", 0.6265, 0.6265, 0.6265], ["Pt", "4c", 0.25, 0.25, 0.25]], "relaxed_in": "r²SCAN", "starting_structure": "a calculated one from the Alexandria database"}, "values": {"mean_charges_e": {"Mo": 0.3, "Cr": 0.26, "Pt": -1.32}, "mean_basin_volumes_Å3": {"Mo": 15.1, "Cr": 10.5, "Pt": 19.3}}, "ground_state": {"method": "r²SCAN", "program": "our DFT code", "energy_above_hull_meV_per_atom": 313, "magnetic_order": "antiferromagnetic"}, "notes_on_the_results": {"notes": ["The remaining notes are on the crystal's structure and ground state.", "DFT often gives a metal weak moments that the real one lacks, so this one's may not be real.", "In its magnetic order, a distortion strains the crystal by up to 0.8%, which is averaged out in the structure that is given."]}, "run_times": {"this_property": ["Our DFT code, r²SCAN single point with Bader charges (6 atoms, 1,152 k-points, spin-polarised): 2.4 min on 4 vCPUs (AMD EPYC)."]}}